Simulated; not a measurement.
{"formula": "Ca4Mg3Ir2", "space_group": "C2/m", "property": "Mössbauer parameters", "of": {"nucleus": "193Ir"}, "method": {"name": "r²SCAN", "program": "dft", "known_error": "These runs use's own PAW data, which differ from the ground state's."}, "notes": ["Spin–orbit coupling is left out, which can move the gradients at and beside Ir. In our tests it moved some heavy elements' by next to nothing, and Bi's in Bi₂Se₃ by over half.", "Where the asymmetry is near 1, the signs and Vzz's axis say little."], "structure": {"cell": {"a": 15.838, "b": 4.234, "c": 7.485, "beta": 109.65}, "sites": [["Ca", "4i", 0.2268, 0, 0.1623], ["Ca", "4i", 0.4205, 0, 0.6592], ["Mg", "2a", 0, 0, 0], ["Mg", "4i", 0.094, 0, 0.7222], ["Ir", "4i", 0.4007, 0, 0.0559]], "relaxed_in": "r²SCAN", "starting_structure": "a calculated one from the Alexandria database"}, "values": {"sites": {"Ir": {"isomer_shift_mm_per_s": 1.47, "quadrupole_splitting_mm_per_s": -1.96, "Vzz_1e21_V_per_m2": -11.1, "asymmetry": 0.94, "Vzz_axis": "at 60° to its shortest bond (to Mg)"}}}, "ground_state": {"method": "r²SCAN", "program": "dft", "energy_above_hull_meV_per_atom": 45, "magnetic_order": "none"}, "notes_on_the_results": {"notes": ["The parameters are for atoms at rest. Velocities are for the γ ray of 73 keV. The splitting has the sign of eQVzz, for the ground level's tabulated quadrupole moment Q of +751 mb (Stone, IAEA, INDC(NDS)-0833, 2021).", "By Löwdin's projections in the DFT code, Ir's d orbitals hold 8.60 electrons, and dxy + dx²−y² − (dxz + dyz)/2 − dz² is +0.02, with z along the axis of Vzz. These counts move charge from anions to cations, so they compare only between sites with like neighbours, and to about 0.03 electron. A positive imbalance makes Vzz more positive, but uneven p orbitals, which aren't counted, often outweigh it.", "The isomer shift is against Ir metal, from the density at the nucleus by a straight line that is fitted to the measured shifts of 7 sites. So few sites make the known error itself unsure, and five of them are complex ions, which we calculated in salts of our own choice."]}, "run_times": {"this_property": ["r²SCAN single point with electric field gradients (9 atoms, 1,760 k-points): 36 s on 16 vCPUs (Intel Xeon).", "r²SCAN single point with electric field gradients on a coarser k-mesh as a check (9 atoms, 972 k-points): 2.9 min on 4 vCPUs (Intel Xeon).", "r²SCAN single point (9 atoms, 432 k-points): 13 s on 16 vCPUs (AMD EPYC).", "Together these used 24 vCPU-minutes."]}}